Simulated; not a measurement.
{"stack_from_the_bottom_up": "W(110) | Ti-terminated C49 TiSi2(010)", "subject": "The electrical resistance and the adhesion of a clean, sharp join of two conductors, as at the floor of a via in a chip's wiring.", "series": ["Sharp joins with W(110) (what changes is the other conductor, and with it the match of the lattices)", "Sharp joins with Ti-terminated C49 TiSi2(010) (what changes is the other conductor, and with it the match of the lattices)"], "method": {"structure": "Plane-wave PAW r²SCAN in our DFT code, at 0 K, with a smooth cutoff centred on 450 eV and no spin–orbit coupling. The slab has 95 atoms and 63 Å², with vacuum beyond it and a dipole correction. Its crystals share one plane lattice, at which each bulk was relaxed along the normal. Each lead's outer planes keep that bulk's spacing, and the upper ones move as one block. The rest was relaxed with 12 k-points in the plane and 0.2 eV of Gaussian smearing, with spin. The candidate forms were ranked without spin, and only the lowest few were tried with it.", "search": "The learned potentials PET-MAD-XS and PET-MAD proposed forms, in 765 relaxations and short anneals. Those varied each crystal's translation and twin, and the number of each lead's atoms at its face (by whole formula units), which come from or go to its bulk. The first, independent searches ended 0.00 and 0.03 J/m² over PET-MAD's lowest, and others went on from their forms, so a lower one may well exist. r²SCAN relaxed 2 forms, and the lowest that kept both leads' crystals whole is given. The faces, their terminations and orientation, and the repeat were chosen, and not searched. The interfaces were kept sharp, so mixing and reaction weren't tried.", "resistance": "Landauer transmission at zero bias between two semi-infinite perfect crystals, from plane-wave PAW DFT in our DFT code, in r²SCAN, PBEsol, LAK (the meta-GGA of Lebeda, Aschebrock and Kümmel) and PBEsol+SOC (with spin–orbit coupling), all on one structure. The junction's potential comes from a slab of 230 atoms, with about 15 Å or more of each crystal, k-points that span 38 Å or more, a Gaussian smearing of 0.1 eV and no search for lower electronic states. Each crystal's potential comes from a bulk run of its own. The plane waves fade out smoothly around 360 eV in r²SCAN, 330 eV in PBEsol, 570 eV in LAK and 330 eV in PBEsol+SOC. The conductance per area, G, is averaged over the electrons' energies at 300 K, with the atoms at rest, and is summed over 1,511 inequivalent k-points in r²SCAN, which the program refined. With G₁ and G₂ the perfect crystals' ballistic conductances, the specific resistance is 1/G − (1/G₁ + 1/G₂)/2, a formula that takes the arriving electrons' directions to be randomised. 1 fΩ m² is 10⁻¹⁵ Ω m².", "adhesion": "The work of adhesion parts two materials. A bare lead is left with a perfect, pure face, for which any atoms come from or go to its bulk. Each half keeps the stack's plane lattice, and was shaken and relaxed by r²SCAN, with no search for reconstructions. The energies are single points with 28 k-points and 0.15 eV of smearing, extrapolated to none, each with a search for lower electronic states, which tries other magnetic orders in r²SCAN only. PBEsol and RPBE use r²SCAN's structures, scaled evenly to their own mean volume of the two leads."}, "checks_and_errors": {"resistance": "This method missed its lab check. On sharp joins of 27 pairs of elemental metals, the main method differed from the resistances measured in cold, mostly sputtered multilayers by a factor of 1.8 on average, with 16 too high, and several off by over threefold. A magnet counted by a quarter of the sum of its two spins' resistances. Without the 4 pairs that mix most in those samples the mean factor was 1.6. Where two pairs' measurements differ by over 75%, it ordered them rightly 83% of the time. Through a layer of h-BN it was many orders of magnitude under the one measurement, whose transferred sheet may not have been in clean contact. We found no usable measurement for a conducting liner, a residue or a compound's join. As a second code, SIESTA with TBtrans repeated 88 of our smaller junctions in PBEsol, on the same structures and by the same formula. Of those, 53 had a liner or residue, and 81 were drawn at random. It gave no result on 2 more. It hadn't finished 2 more. Our DFT code's whole resistance differed from SIESTA's by a median 1.9%, and by at most 17%.", "adhesion": "Works of adhesion missed our lab check, on 12 similar pairs, nearly all with Cu. Clean cells at 0 K differed from the measurements, most of which were made hot, by 99% of their size on average (10 too high).", "our_tests_of_these_stacks": "In 12 stacks, longer leads with refined k-points moved the resistance by under 4%, but by 9% through graphene. In eight, denser k-points moved the work by under 1%. Relaxing 4 Å more of each lead moved the work by up to 3%, and the resistance by up to 4% in six joins and by 5, 9 and 21% through three crystalline films. In 12 joins drawn at random, a search of twice the effort from another seed found a form over 0.01 J/m² lower once, by 0.02 J/m². Another orientation can change both values far more. ", "limits": "A real join is often rough, mixed or contaminated. A small repeat has no widely spaced misfit dislocations, and fixes the crystals' orientation and strain."}, "layers_in_r²SCAN": {"lower W": {"crystal": "bcc", "surface_cells": 9, "principal_strains_in_the_plane_percent": [0.9, -1.7], "strain_along_the_normal_percent": 0.3}, "upper TiSi2": {"crystal": "C49", "axes_of_its_indices_A": [3.5, 13.5, 3.6], "surface_cells": 5, "principal_strains_in_the_plane_percent": [1.8, -0.9], "strain_along_the_normal_percent": -0.2, "least_angle_between_its_closest_rows_and_those_of_the_crystal_below_deg": 0}, "atoms_added_to_the_lower_and_the_upper_lead's_perfect_face": [0, 0]}, "resistance": {"by_method": {"r²SCAN": {"specific_resistance_fOhm_m2": 11.5, "conductance_per_fOhm_m2": 0.06949, "perfect_crystal's_ballistic_conductance_per_fOhm_m2": {"lower W": 0.811, "upper TiSi2": 0.22}, "percent_of_channels_reflected": {"lower W": 91.4, "upper TiSi2": 68.4}, "percent_that_must_reflect_for_want_of_a_channel_at_the_same_wavevector_of_this_cell": {"lower W": 73.0, "upper TiSi2": 0.0}, "program's_estimate_of_the_k_sum's_error_in_the_conductance_percent": 0.8}, "PBEsol": {"specific_resistance_fOhm_m2": 10.3, "conductance_per_fOhm_m2": 0.07684, "perfect_crystal's_ballistic_conductance_per_fOhm_m2": {"lower W": 0.894, "upper TiSi2": 0.23}, "percent_of_channels_reflected": {"lower W": 91.4, "upper TiSi2": 66.6}, "percent_that_must_reflect_for_want_of_a_channel_at_the_same_wavevector_of_this_cell": {"lower W": 74.0, "upper TiSi2": 0.0}, "program's_estimate_of_the_k_sum's_error_in_the_conductance_percent": 0.8}, "LAK": {"specific_resistance_fOhm_m2": 11.8, "conductance_per_fOhm_m2": 0.06744, "perfect_crystal's_ballistic_conductance_per_fOhm_m2": {"lower W": 0.707, "upper TiSi2": 0.218}, "percent_of_channels_reflected": {"lower W": 90.5, "upper TiSi2": 69.0}, "percent_that_must_reflect_for_want_of_a_channel_at_the_same_wavevector_of_this_cell": {"lower W": 69.0, "upper TiSi2": 0.0}, "program's_estimate_of_the_k_sum's_error_in_the_conductance_percent": 0.8}, "PBEsol+SOC": {"specific_resistance_fOhm_m2": 10.5, "conductance_per_fOhm_m2": 0.07486, "perfect_crystal's_ballistic_conductance_per_fOhm_m2": {"lower W": 0.761, "upper TiSi2": 0.229}, "percent_of_channels_reflected": {"lower W": 90.2, "upper TiSi2": 67.3}, "percent_that_must_reflect_for_want_of_a_channel_at_the_same_wavevector_of_this_cell": {"lower W": 70.0, "upper TiSi2": 0.0}, "program's_estimate_of_the_k_sum's_error_in_the_conductance_percent": 0.9}}, "range_across_methods_as_percent_of_their_mean": 14.0, "what_it_adds_to_a_via_of_10_by_10_nm_in_r²SCAN_ohm": 115, "specific_resistance_if_the_join_scattered_every_electron_at_random_from_r²SCAN's_leads_fOhm_m2": 2.89}, "adhesion": {"lower W | upper TiSi2": {"work_of_adhesion_J_m2": {"r²SCAN": 4.23, "PBEsol": 4.48, "RPBE": 3.7}, "work_functions_of_the_parted_faces_in_r²SCAN_eV": {"lower half": 4.88, "upper half": 3.33}}}, "with_copper_for_comparison": {"Cu(111) | W(110)": {"specific_resistance_fOhm_m2": {"r²SCAN": 3.02, "PBEsol": 2.52, "LAK": 4.1, "PBEsol+SOC": 2.96}, "work_of_adhesion_J_m2": {"r²SCAN": 3.84, "PBEsol": 4.06, "RPBE": 3.1}}, "Cu(111) | Ti-terminated C49 TiSi2(010)": {"specific_resistance_fOhm_m2": {"r²SCAN": 9.33, "PBEsol": 9.14, "LAK": 9.45}, "work_of_adhesion_J_m2": {"r²SCAN": 2.54, "PBEsol": 2.82, "RPBE": 1.97}}}, "bonds_and_charges_in_r²SCAN": {"lower W | upper TiSi2": {"spacing_of_the_two_first_layers_A": 2.2, "their_ranges_of_heights_A": [0.15, 0.42], "pairs_of_the_two_materials": {"W-Si": {"shortest_A": 2.56, "within_3.07_A": {"per_nm2": 22.1, "mean_A": 2.76}}, "W-Ti": {"shortest_A": 2.68, "within_3.48_A": {"per_nm2": 28.4, "mean_A": 2.98}}}, "atoms_at_the_interface": {"lower W": {"W": {"atoms": 9, "mean_bader_charge_e": -0.08, "mean_hirshfeld_moment_muB": 0.0}}, "upper TiSi2": {"Ti": {"atoms": 5, "mean_bader_charge_e": 1.19, "mean_hirshfeld_moment_muB": 0.01}, "Si": {"atoms": 3, "mean_bader_charge_e": -0.83, "mean_hirshfeld_moment_muB": 0.0}}}}, "the leads' deeper relaxed planes": {"lower W": {"W": {"atoms": 18, "mean_bader_charge_e": 0.02, "mean_hirshfeld_moment_muB": 0.0}}, "upper TiSi2": {"Si": {"atoms": 15, "mean_bader_charge_e": -0.65, "mean_hirshfeld_moment_muB": 0.01}, "Ti": {"atoms": 5, "mean_bader_charge_e": 1.28, "mean_hirshfeld_moment_muB": 0.04}}}, "net_bader_charge_e_per_nm2": {"lower W": -0.9, "upper TiSi2": 0.9}}, "notes": ["In r²SCAN, PBEsol, LAK and PBEsol+SOC: a crystal's potential in the slab strays from its bulk's by over 0.15 eV somewhere, so the slab may be too short.", "r²SCAN found moments of up to 1.3 μB in the stack and 1.2 μB in the upper half, counting the slab's far faces.", "PBEsol found moments of up to 0.6 μB in the stack and 0.5 μB in the upper half, counting the slab's far faces.", "RPBE found moments of up to 1.0 μB in the stack and 0.9 μB in the upper half, counting the slab's far faces."], "structure": {"about": "The relaxed slab. Its first 18 atoms and its next 20 are perfect crystal, which the lower and the upper lead continue.", "cell_A": [[7.8331, 0.0, 0.0], [0.0341, 8.0938, 0.0], [0.0, 0.0, 34.0]], "atoms_A": [["W", 5.241, 4.497, 8.748], ["W", 0.023, 5.396, 8.748], ["W", 2.638, 6.295, 8.748], ["W", 5.252, 7.195, 8.748], ["W", 0.0, 0.0, 8.748], ["W", 2.615, 0.899, 8.748], ["W", 5.23, 1.799, 8.748], ["W", 0.011, 2.698, 8.748], ["W", 2.626, 3.597, 8.748], ["W", 6.543, 3.597, 6.5], ["W", 1.324, 4.497, 6.5], ["W", 3.939, 5.396, 6.5], ["W", 6.554, 6.295, 6.5], ["W", 1.336, 7.195, 6.5], ["W", 3.917, 0.0, 6.5], ["W", 6.531, 0.899, 6.5], ["W", 1.313, 1.799, 6.5], ["W", 3.928, 2.698, 6.5], ["Ti", 1.068, 4.411, 24.417], ["Ti", 7.321, 1.173, 24.417], ["Ti", 5.775, 6.029, 24.417], ["Ti", 4.195, 2.792, 24.417], ["Ti", 2.649, 7.648, 24.417], ["Si", 3.422, 5.22, 25.024], ["Si", 1.841, 1.982, 25.024], ["Si", 0.295, 6.839, 25.024], ["Si", 6.548, 3.601, 25.024], ["Si", 4.968, 0.364, 25.024], ["Si", 2.632, 3.601, 26.591], ["Si", 1.051, 0.364, 26.591], ["Si", 7.338, 5.22, 26.591], ["Si", 5.758, 1.982, 26.591], ["Si", 4.212, 6.839, 26.591], ["Ti", 4.985, 4.411, 27.198], ["Ti", 3.405, 1.173, 27.198], ["Ti", 1.858, 6.029, 27.198], ["Ti", 0.278, 2.792, 27.198], ["Ti", 6.565, 7.648, 27.198], ["W", 1.274, 7.224, 15.544], ["W", 4.013, 8.064, 15.543], ["W", 6.526, 6.281, 15.396], ["W", 1.383, 1.816, 15.54], ["W", 3.974, 2.678, 15.431], ["W", 6.559, 0.915, 15.397], ["W", 1.28, 4.517, 15.43], ["W", 3.871, 5.378, 15.539], ["W", 6.544, 3.598, 15.51], ["W", 2.638, 6.298, 13.266], ["W", 5.229, 7.191, 13.238], ["W", 0.023, 0.004, 13.238], ["W", 2.614, 0.896, 13.267], ["W", 5.246, 1.795, 13.226], ["W", 0.021, 2.702, 13.232], ["W", 2.627, 3.597, 13.227], ["W", 5.232, 4.493, 13.232], ["W", 7.84, 5.4, 13.225], ["W", 3.937, 5.398, 11.001], ["W", 6.554, 6.297, 10.998], ["W", 1.339, 7.196, 11.005], ["W", 3.914, -0.001, 11.005], ["W", 6.532, 0.898, 10.998], ["W", 1.315, 1.797, 11.001], ["W", 3.927, 2.695, 11.0], ["W", 6.543, 3.597, 10.999], ["W", 1.326, 4.499, 11.0], ["Ti", 5.049, 4.43, 17.787], ["Ti", 3.28, 1.175, 17.839], ["Ti", 1.981, 6.025, 17.839], ["Ti", 0.211, 2.771, 17.787], ["Ti", 6.564, 7.647, 17.763], ["Si", 7.469, 5.219, 17.521], ["Si", 5.625, 1.982, 17.528], ["Si", 4.245, 6.863, 18.105], ["Si", 2.629, 3.6, 17.416], ["Si", 1.015, 0.336, 18.105], ["Si", 1.08, 4.405, 19.643], ["Si", 7.23, 1.192, 19.684], ["Si", 5.865, 6.009, 19.684], ["Si", 4.181, 2.797, 19.643], ["Si", 2.648, 7.648, 19.794], ["Ti", 3.452, 5.231, 20.443], ["Ti", 1.81, 1.971, 20.443], ["Ti", 0.307, 6.853, 20.454], ["Ti", 6.547, 3.6, 20.447], ["Ti", 4.955, 0.348, 20.454], ["Si", 2.631, 3.601, 22.371], ["Si", 1.046, 0.366, 22.389], ["Si", 7.344, 5.218, 22.381], ["Si", 5.751, 1.983, 22.381], ["Si", 4.216, 6.836, 22.388], ["Si", 1.86, 6.022, 22.411], ["Si", 0.276, 2.795, 22.407], ["Si", 6.565, 7.648, 22.411], ["Si", 4.986, 4.407, 22.407], ["Si", 3.402, 1.18, 22.411]]}, "run_times": ["r²SCAN relaxation of a bulk crystal, in our DFT code (1 atoms): 5 s on 8 vCPUs (AMD EPYC).", "r²SCAN relaxation of a bulk crystal, in our DFT code (6 atoms): 19 s on 16 vCPUs (AMD EPYC).", "r²SCAN relaxation of the bulk crystals on their common plane lattice, in our DFT code (6 atoms): 130 s on 16 vCPUs (Intel Xeon).", "search for the stack's forms with the learned potentials PET-MAD-XS and PET-MAD, 4 runs (95 atoms): 344 to 868 s each on 16 vCPUs (AMD EPYC).", "r²SCAN relaxation of the stack, in our DFT code, 3 runs (95 atoms): 397 to 766 s each on 16 vCPUs (AMD EPYC, Intel Xeon, Intel Xeon 6975P-C).", "r²SCAN single point, in our DFT code, 4 runs (45 to 95 atoms): 729 to 2,939 s each on 16 vCPUs (AMD EPYC, Intel Xeon, Intel Xeon 6975P-C).", "r²SCAN single point, in our DFT code (95 atoms): 55 s on one H100.", "r²SCAN relaxation of one of the parted halves, in our DFT code, 3 runs (45 to 50 atoms): 48 to 97 s each on 16 vCPUs (AMD EPYC, Intel Xeon).", "PBEsol relaxation of a bulk crystal, in our DFT code (1 atoms): 4 s on 8 vCPUs (AMD EPYC).", "PBEsol relaxation of a bulk crystal, in our DFT code (6 atoms): 54 s on 16 vCPUs (Intel Xeon).", "PBEsol single point, in our DFT code, 2 runs (45 to 50 atoms): 304 to 354 s each on 16 vCPUs (Intel Xeon).", "RPBE relaxation of a bulk crystal, in our DFT code (1 atoms): 5 s on 8 vCPUs (AMD EPYC).", "RPBE relaxation of a bulk crystal, in our DFT code (6 atoms): 84 s on 16 vCPUs (Intel Xeon).", "RPBE single point, in our DFT code, 2 runs (45 to 50 atoms): 179 to 204 s each on 16 vCPUs (AMD EPYC).", "PBEsol single point, in our DFT code (95 atoms): 31 s on one H100.", "RPBE single point, in our DFT code (95 atoms): 21 s on one H100.", "r²SCAN transmission in our DFT code, 2 runs (230 atoms): 85 to 1,011 s each on one H100.", "PBEsol transmission in our DFT code, 2 runs (230 atoms): 87 to 990 s each on one H100.", "LAK transmission in our DFT code, 2 runs (230 atoms): 125 to 1,040 s each on one H100.", "PBEsol+SOC transmission in our DFT code, 2 runs (230 atoms): 454 to 5,665 s each on one H100."]}